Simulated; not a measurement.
{"material": "amorphous Be₀.₆Ti₀.₄O₁.₄ on 4H-SiC", "family": "amorphous insulators on GaN and silicon carbide", "design": {"channel": "4H-SiC", "host": "Be", "guest": "Ti", "share": 0.4, "nitrogen": 0}, "what": "one periodic stack of amorphous Be₀.₆Ti₀.₄O₁.₄ and 4H-SiC(0001), with two interfaces", "formula": "Be29Ti19C120H24O79Si120", "method": "Quenched from the melt with the learned potential PET-MAD, and partly relaxed in r²SCAN with the channel's inner planes held. The barriers use this stack's line-up, HSE06 edges for the channel, and dielectric-dependent PBE0 edges for the vibrating glass. The channel is two mirrored halves, whose backs are capped with hydrogen and face each other across a gap.", "check_against_measurements": {"summary": "Barriers for holes were compared with 18 photoemission values from three groups, mostly of simple oxides on GaN. A change of insulator within one group's values was 0.63 eV off, against 1.03 eV for predicting no change, but among the metal oxides alone it was hardly better than predicting no change. Barriers for electrons failed the same check (1.6 eV off, no better than no change), and oxynitrides, the interface's own dipole and the other properties are unchecked.", "properties": {"barrier for holes": {"bar": "missed, with an error in a change of 0.63 eV, where 0.5 was allowed and predicting no change gives 1.03", "least_change_taken_as_resolved": "0.65 eV"}}, "failed": {"barrier for electrons": "an error in a change of 1.63 eV, against a bar of 0.50 and 1.60 for predicting no change"}}, "known_limit": "Against 12 measured cases on GaN and SiC, ten of this method's conduction edges were within about 0.8 eV, as often high as low. MgO's was about 3 eV too low, and that of an oxide of Al and Ti 1.5 eV too high. So a change in the barrier for electrons between insulators was no better than predicting none.", "caveats": ["By our own rule, a cell is partly crystallised if its cations' strongest Bragg peak is over half a perfect crystal's. Glassy ones have 0.15 to 0.4 of it, and some lie between.", "The hybrid's gaps of these glasses can miss those of real films by about 2 eV either way. Silica's is 9.9 eV against a measured 8.9 (Afanas'ev and Stesmans, 2000), and MgO's barriers on GaN are 2.3 eV for holes and 0.1 for electrons, against a measured 1.2 and 2.8 (Supardan and colleagues, 2019)."], "quench_ps": 14.1, "partly_crystallised": false, "strongest_bragg_peak_of_the_cations": 0.18, "barriers_ev": {"electrons": -0.301, "holes": 2.426}, "r2scan_gap_at_one_k_point_ev": 1.764, "largest_force_left_ev_angstrom": 0.06, "structure_from_learned_potential": {"lattice_angstrom": [[9.228, 5.328, 0.0], [-9.228, 5.328, 0.0], [0.0, 0.0, 43.983]], "sites_fractional": [["Si", 0.0006, 0.4962, 0.625], ["Si", 0.1667, 0.8348, 0.6231], ["Si", 0.0066, 0.0026, 0.6234], ["Si", 0.1655, 0.3321, 0.6235], ["Si", 0.3386, 0.6705, 0.624], ["Si", 0.3354, 0.1739, 0.6228], ["Si", 0.5057, 0.5057, 0.6219], ["Si", 0.6688, 0.8349, 0.6234], ["Si", 0.499, 0.9993, 0.6229], ["Si", 0.6673, 0.3379, 0.6236], ["Si", 0.8369, 0.6709, 0.6229], ["Si", 0.8346, 0.1666, 0.6223], ["C", 0.1681, 0.6662, 0.6107], ["C", 0.3337, 0.0034, 0.6094], ["C", 0.1682, 0.1695, 0.6082], ["C", 0.3339, 0.5006, 0.6099], ["C", 0.502, 0.8351, 0.6082], ["C", 0.5027, 0.3373, 0.6083], ["C", 0.6708, 0.6707, 0.6076], ["C", 0.8366, 0.0008, 0.6097], ["C", 0.6672, 0.1688, 0.61], ["C", 0.837, 0.5014, 0.6096], ["C", 0.0021, 0.8354, 0.6083], ["C", 0.0009, 0.3332, 0.6086], ["Si", 0.1667, 0.6662, 0.5667], ["Si", 0.3331, 0.0005, 0.5661], ["Si", 0.1667, 0.1672, 0.5657], ["Si", 0.3332, 0.5, 0.5663], ["Si", 0.5002, 0.8333, 0.5658], ["Si", 0.5006, 0.3342, 0.5657], ["Si", 0.6674, 0.6675, 0.5656], ["Si", 0.8338, 0.9997, 0.5662], ["Si", 0.6667, 0.1672, 0.5663], ["Si", 0.8341, 0.5001, 0.5664], ["Si", 0.0001, 0.8337, 0.5658], ["Si", 0.0002, 0.3334, 0.5659], ["C", 0.1667, 0.5, 0.5516], ["C", 0.3333, 0.8333, 0.5516], ["C", 0.1667, 1.0, 0.5516], ["C", 0.3333, 0.3333, 0.5516], ["C", 0.5, 0.6667, 0.5516], ["C", 0.5, 0.1667, 0.5516], ["C", 0.6667, 0.5, 0.5516], ["C", 0.8333, 0.8333, 0.5516], ["C", 0.6667, 1.0, 0.5516], ["C", 0.8333, 0.3333, 0.5516], ["C", 0.0, 0.6667, 0.5516], ["C", 0.0, 0.1667, 0.5516], ["Si", 0.1667, 0.5, 0.5086], ["Si", 0.3333, 0.8333, 0.5086], ["Si", 0.1667, 1.0, 0.5086], ["Si", 0.3333, 0.3333, 0.5086], ["Si", 0.5, 0.6667, 0.5086], ["Si", 0.5, 0.1667, 0.5086], ["Si", 0.6667, 0.5, 0.5086], ["Si", 0.8333, 0.8333, 0.5086], ["Si", 0.6667, 1.0, 0.5086], ["Si", 0.8333, 0.3333, 0.5086], ["Si", 0.0, 0.6667, 0.5086], ["Si", 0.0, 0.1667, 0.5086], ["C", 0.1667, 0.6667, 0.4942], ["C", 0.3333, 0.0, 0.4942], ["C", 0.1667, 0.1667, 0.4942], ["C", 0.3333, 0.5, 0.4942], ["C", 0.5, 0.8333, 0.4942], ["C", 0.5, 0.3333, 0.4942], ["C", 0.6667, 0.6667, 0.4942], ["C", 0.8333, 0.0, 0.4942], ["C", 0.6667, 0.1667, 0.4942], ["C", 0.8333, 0.5, 0.4942], ["C", 0.0, 0.8333, 0.4942], ["C", 0.0, 0.3333, 0.4942], ["Si", 0.1667, 0.6667, 0.4513], ["Si", 0.3333, 0.0, 0.4513], ["Si", 0.1667, 0.1667, 0.4513], ["Si", 0.3333, 0.5, 0.4513], ["Si", 0.5, 0.8333, 0.4513], ["Si", 0.5, 0.3333, 0.4513], ["Si", 0.6667, 0.6667, 0.4513], ["Si", 0.8333, 0.0, 0.4513], ["Si", 0.6667, 0.1667, 0.4513], ["Si", 0.8333, 0.5, 0.4513], ["Si", 0.0, 0.8333, 0.4513], ["Si", 0.0, 0.3333, 0.4513], ["C", 1.0, 0.5, 0.4371], ["C", 0.1667, 0.8333, 0.4371], ["C", 0.0, 0.0, 0.4371], ["C", 0.1667, 0.3333, 0.4371], ["C", 0.3333, 0.6667, 0.4371], ["C", 0.3333, 0.1667, 0.4371], ["C", 0.5, 0.5, 0.4371], ["C", 0.6667, 0.8333, 0.4371], ["C", 0.5, 1.0, 0.4371], ["C", 0.6667, 0.3333, 0.4371], ["C", 0.8333, 0.6667, 0.4371], ["C", 0.8333, 0.1667, 0.4371], ["Si", 1.0, 0.5, 0.3941], ["Si", 0.1667, 0.8333, 0.3941], ["Si", 0.0, 0.0, 0.3941], ["Si", 0.1667, 0.3333, 0.3941], ["Si", 0.3333, 0.6667, 0.3941], ["Si", 0.3333, 0.1667, 0.3941], ["Si", 0.5, 0.5, 0.3941], ["Si", 0.6667, 0.8333, 0.3941], ["Si", 0.5, 1.0, 0.3941], ["Si", 0.6667, 0.3333, 0.3941], ["Si", 0.8333, 0.6667, 0.3941], ["Si", 0.8333, 0.1667, 0.3941], ["C", 0.1667, 0.6667, 0.3797], ["C", 0.3333, 0.0, 0.3797], ["C", 0.1667, 0.1667, 0.3797], ["C", 0.3333, 0.5, 0.3797], ["C", 0.5, 0.8333, 0.3797], ["C", 0.5, 0.3333, 0.3797], ["C", 0.6667, 0.6667, 0.3797], ["C", 0.8333, 0.0, 0.3797], ["C", 0.6667, 0.1667, 0.3797], ["C", 0.8333, 0.5, 0.3797], ["C", 0.0, 0.8333, 0.3797], ["C", 0.0, 0.3333, 0.3797], ["H", 0.1667, 0.6667, 0.3554], ["H", 0.3333, 0.0, 0.3554], ["H", 0.1667, 0.1667, 0.3554], ["H", 0.3333, 0.5, 0.3554], ["H", 0.5, 0.8333, 0.3554], ["H", 0.5, 0.3333, 0.3554], ["H", 0.6667, 0.6667, 0.3554], ["H", 0.8333, 0.0, 0.3554], ["H", 0.6667, 0.1667, 0.3554], ["H", 0.8333, 0.5, 0.3554], ["H", 0.0, 0.8333, 0.3554], ["H", 0.0, 0.3333, 0.3554], ["Si", 0.9986, 0.498, 0.9999], ["Si", 0.1577, 0.83, 0.0008], ["Si", 0.9949, 0.0046, 0.9981], ["Si", 0.165, 0.3337, 0.9994], ["Si", 0.328, 0.6605, 0.0011], ["Si", 0.3307, 0.1643, 0.9996], ["Si", 0.5022, 0.5007, 0.9992], ["Si", 0.6665, 0.8393, 0.9993], ["Si", 0.4897, 0.9944, 0.9997], ["Si", 0.6645, 0.3332, 0.0003], ["Si", 0.8306, 0.667, 0.0013], ["Si", 0.828, 0.1684, 0.0004], ["C", 0.1635, 0.6651, 0.0146], ["C", 0.3271, 0.9965, 0.0145], ["C", 0.1648, 0.1664, 0.0131], ["C", 0.3337, 0.4985, 0.0143], ["C", 0.4948, 0.8307, 0.0136], ["C", 0.4975, 0.3314, 0.0141], ["C", 0.6657, 0.6704, 0.0142], ["C", 0.8315, 0.0039, 0.0147], ["C", 0.6585, 0.1629, 0.0138], ["C", 0.8325, 0.4996, 0.0147], ["C", 0.9951, 0.8364, 0.0142], ["C", 0.9967, 0.3324, 0.0146], ["Si", 0.1659, 0.6661, 0.0574], ["Si", 0.3325, 0.9995, 0.0573], ["Si", 0.1661, 0.1665, 0.0566], ["Si", 0.3337, 0.4996, 0.0571], ["Si", 0.4992, 0.8329, 0.057], ["Si", 0.4994, 0.333, 0.0569], ["Si", 0.6665, 0.6677, 0.057], ["Si", 0.8335, 0.0007, 0.0571], ["Si", 0.6649, 0.1657, 0.057], ["Si", 0.8334, 0.4998, 0.0573], ["Si", 0.999, 0.8344, 0.0571], ["Si", 0.9994, 0.333, 0.0571], ["C", 0.1667, 0.5, 0.0714], ["C", 0.3333, 0.8333, 0.0714], ["C", 0.1667, 1.0, 0.0714], ["C", 0.3333, 0.3333, 0.0714], ["C", 0.5, 0.6667, 0.0714], ["C", 0.5, 0.1667, 0.0714], ["C", 0.6667, 0.5, 0.0714], ["C", 0.8333, 0.8333, 0.0714], ["C", 0.6667, 1.0, 0.0714], ["C", 0.8333, 0.3333, 0.0714], ["C", 0.0, 0.6667, 0.0714], ["C", 0.0, 0.1667, 0.0714], ["Si", 0.1667, 0.5, 0.1145], ["Si", 0.3333, 0.8333, 0.1145], ["Si", 0.1667, 1.0, 0.1145], ["Si", 0.3333, 0.3333, 0.1145], ["Si", 0.5, 0.6667, 0.1145], ["Si", 0.5, 0.1667, 0.1145], ["Si", 0.6667, 0.5, 0.1145], ["Si", 0.8333, 0.8333, 0.1145], ["Si", 0.6667, 1.0, 0.1145], ["Si", 0.8333, 0.3333, 0.1145], ["Si", 0.0, 0.6667, 0.1145], ["Si", 0.0, 0.1667, 0.1145], ["C", 0.1667, 0.6667, 0.1288], ["C", 0.3333, 0.0, 0.1288], ["C", 0.1667, 0.1667, 0.1288], ["C", 0.3333, 0.5, 0.1288], ["C", 0.5, 0.8333, 0.1288], ["C", 0.5, 0.3333, 0.1288], ["C", 0.6667, 0.6667, 0.1288], ["C", 0.8333, 0.0, 0.1288], ["C", 0.6667, 0.1667, 0.1288], ["C", 0.8333, 0.5, 0.1288], ["C", 0.0, 0.8333, 0.1288], ["C", 0.0, 0.3333, 0.1288], ["Si", 0.1667, 0.6667, 0.1718], ["Si", 0.3333, 0.0, 0.1718], ["Si", 0.1667, 0.1667, 0.1718], ["Si", 0.3333, 0.5, 0.1718], ["Si", 0.5, 0.8333, 0.1718], ["Si", 0.5, 0.3333, 0.1718], ["Si", 0.6667, 0.6667, 0.1718], ["Si", 0.8333, 0.0, 0.1718], ["Si", 0.6667, 0.1667, 0.1718], ["Si", 0.8333, 0.5, 0.1718], ["Si", 0.0, 0.8333, 0.1718], ["Si", 0.0, 0.3333, 0.1718], ["C", 1.0, 0.5, 0.1859], ["C", 0.1667, 0.8333, 0.1859], ["C", 0.0, 0.0, 0.1859], ["C", 0.1667, 0.3333, 0.1859], ["C", 0.3333, 0.6667, 0.1859], ["C", 0.3333, 0.1667, 0.1859], ["C", 0.5, 0.5, 0.1859], ["C", 0.6667, 0.8333, 0.1859], ["C", 0.5, 1.0, 0.1859], ["C", 0.6667, 0.3333, 0.1859], ["C", 0.8333, 0.6667, 0.1859], ["C", 0.8333, 0.1667, 0.1859], ["Si", 1.0, 0.5, 0.229], ["Si", 0.1667, 0.8333, 0.229], ["Si", 0.0, 0.0, 0.229], ["Si", 0.1667, 0.3333, 0.229], ["Si", 0.3333, 0.6667, 0.229], ["Si", 0.3333, 0.1667, 0.229], ["Si", 0.5, 0.5, 0.229], ["Si", 0.6667, 0.8333, 0.229], ["Si", 0.5, 1.0, 0.229], ["Si", 0.6667, 0.3333, 0.229], ["Si", 0.8333, 0.6667, 0.229], ["Si", 0.8333, 0.1667, 0.229], ["C", 0.1667, 0.6667, 0.2433], ["C", 0.3333, 0.0, 0.2433], ["C", 0.1667, 0.1667, 0.2433], ["C", 0.3333, 0.5, 0.2433], ["C", 0.5, 0.8333, 0.2433], ["C", 0.5, 0.3333, 0.2433], ["C", 0.6667, 0.6667, 0.2433], ["C", 0.8333, 0.0, 0.2433], ["C", 0.6667, 0.1667, 0.2433], ["C", 0.8333, 0.5, 0.2433], ["C", 0.0, 0.8333, 0.2433], ["C", 0.0, 0.3333, 0.2433], ["H", 0.1667, 0.6667, 0.2677], ["H", 0.3333, 0.0, 0.2677], ["H", 0.1667, 0.1667, 0.2677], ["H", 0.3333, 0.5, 0.2677], ["H", 0.5, 0.8333, 0.2677], ["H", 0.5, 0.3333, 0.2677], ["H", 0.6667, 0.6667, 0.2677], ["H", 0.8333, 0.0, 0.2677], ["H", 0.6667, 0.1667, 0.2677], ["H", 0.8333, 0.5, 0.2677], ["H", 0.0, 0.8333, 0.2677], ["H", 0.0, 0.3333, 0.2677], ["O", 0.6779, 0.5212, 0.9147], ["Be", 0.9849, 0.7095, 0.9481], ["Ti", 0.2228, 0.217, 0.6895], ["Ti", 0.5224, 0.5139, 0.7305], ["Be", 0.4995, 0.0641, 0.8744], ["O", 0.3986, 0.7523, 0.7903], ["O", 0.1631, 0.4953, 0.8138], ["O", 0.6327, 0.9857, 0.7095], ["O", 0.3062, 0.7417, 0.8405], ["O", 0.9982, 0.4639, 0.6623], ["O", 0.9823, 0.3622, 0.8604], ["O", 0.6876, 0.251, 0.769], ["O", 0.3769, 0.4368, 0.8143], ["Be", 0.2412, 0.6652, 0.8066], ["Be", 0.3639, 0.0491, 0.7217], ["O", 0.0143, 0.0523, 0.8696], ["Be", 0.4854, 0.6792, 0.7813], ["O", 0.8315, 0.3625, 0.9152], ["Ti", 0.4087, 0.8054, 0.9371], ["Ti", 0.0567, 0.8784, 0.6877], ["O", 0.7498, 0.7748, 0.8828], ["Be", 0.9757, 0.6346, 0.7968], ["O", 0.8234, 0.2745, 0.7151], ["O", 0.3139, 0.6452, 0.9628], ["O", 0.5303, 0.5335, 0.659], ["O", 0.0098, 0.7389, 0.7182], ["O", 0.6529, 0.0235, 0.801], ["Be", 0.8208, 0.0156, 0.9507], ["O", 0.6538, 0.4989, 0.818], ["O", 0.7988, 0.9848, 0.7537], ["Be", 0.8246, 0.2839, 0.7511], ["Be", 0.1649, 0.4777, 0.948], ["Be", 0.6625, 0.1428, 0.7112], ["O", 0.2458, 0.4184, 0.8659], ["O", 0.652, 0.8228, 0.6603], ["Ti", 0.0004, 0.9791, 0.8318], ["O", 0.4884, 0.989, 0.6598], ["O", 0.6957, 0.7032, 0.7429], ["O", 0.8861, 0.8813, 0.708], ["Be", 0.6704, 0.5169, 0.9494], ["Be", 0.6839, 0.5378, 0.6716], ["O", 0.9738, 0.0175, 0.9613], ["Be", 0.1091, 0.7864, 0.8999], ["O", 0.135, 0.8184, 0.9641], ["O", 0.2013, 0.2391, 0.7722], ["O", 0.6833, 0.3437, 0.9632], ["Be", 0.7754, 0.285, 0.9466], ["Ti", 0.9679, 0.3039, 0.6849], ["Be", 0.764, 0.4431, 0.8325], ["O", 0.1252, 0.482, 0.914], ["O", 0.8425, 0.1687, 0.6601], ["O", 0.5423, 0.5441, 0.8653], ["O", 0.1675, 0.3518, 0.9633], ["Ti", 0.2271, 0.8613, 0.8354], ["O", 0.7764, 0.4533, 0.8688], ["O", 0.4572, 0.9714, 0.9613], ["O", 0.1554, 0.8326, 0.6602], ["Ti", 0.2169, 0.0747, 0.7759], ["Ti", 0.4997, 0.8776, 0.8233], ["O", 0.3565, 0.3578, 0.712], ["O", 0.851, 0.0335, 0.9149], ["Be", 0.6576, 0.614, 0.8917], ["O", 0.0325, 0.0084, 0.6603], ["O", 0.5634, 0.4067, 0.7603], ["O", 0.4042, 0.2758, 0.8546], ["O", 0.6141, 0.8436, 0.8497], ["Ti", 0.0503, 0.0651, 0.9108], ["O", 0.1179, 0.9374, 0.9154], ["Be", 0.8076, 0.5033, 0.9026], ["Ti", 0.9941, 0.1509, 0.755], ["Ti", 0.68, 0.7069, 0.8369], ["Be", 0.551, 0.2479, 0.7527], ["O", 0.5442, 0.1925, 0.7145], ["O", 0.3492, 0.8969, 0.7142], ["O", 0.6614, 0.3603, 0.6604], ["O", 0.5191, 0.7015, 0.707], ["O", 0.4359, 0.0033, 0.8418], ["O", 0.148, 0.3172, 0.6615], ["Be", 0.5157, 0.6688, 0.6713], ["Ti", 0.7894, 0.2853, 0.8705], ["O", 0.276, 0.8194, 0.9155], ["Ti", 0.6944, 0.915, 0.8895], ["O", 0.6392, 0.765, 0.7988], ["O", 0.2108, 0.0459, 0.7082], ["O", 0.3299, 0.1435, 0.9626], ["O", 0.3658, 0.6795, 0.6612], ["Be", 0.016, 0.4485, 0.8283], ["O", 0.2223, 0.2306, 0.9101], ["O", 0.047, 0.2097, 0.7145], ["O", 0.531, 0.804, 0.9094], ["O", 0.4095, 0.5405, 0.7613], ["O", 0.6752, 0.8739, 0.9632], ["O", 0.8311, 0.6686, 0.6599], ["O", 0.8551, 0.6244, 0.7743], ["O", 0.1411, 0.7447, 0.7999], ["Be", 0.4929, 0.4186, 0.833], ["O", 0.3362, 0.2025, 0.6593], ["O", 0.0137, 0.4973, 0.9625], ["O", 0.1864, 0.0196, 0.8168], ["O", 0.7089, 0.2644, 0.8314], ["O", 0.87, 0.7849, 0.8305], ["O", 0.8333, 0.6528, 0.9638], ["O", 0.3825, 0.1046, 0.7584], ["Be", 0.3275, 0.4027, 0.7809], ["O", 0.8142, 0.17, 0.9626], ["Ti", 0.4509, 0.856, 0.6903], ["Be", 0.7525, 0.9565, 0.7896], ["Be", 0.6905, 0.5096, 0.7825], ["Ti", 0.3107, 0.0148, 0.9327], ["O", 0.9143, 0.0408, 0.8062], ["Be", 0.6839, 0.1824, 0.8007], ["Ti", 0.7135, 0.8614, 0.7178], ["O", 0.5319, 0.5049, 0.9634], ["O", 0.1085, 0.8118, 0.8653], ["Ti", 0.3667, 0.3589, 0.8832], ["O", 0.9784, 0.6401, 0.9158], ["O", 0.659, 0.0867, 0.8809], ["O", 0.0387, 0.9499, 0.7617], ["Be", 0.1192, 0.4235, 0.8825], ["Be", 0.2597, 0.4519, 0.8312], ["O", 0.9518, 0.2796, 0.7669], ["Be", 0.994, 0.4983, 0.9251], ["Be", 0.6037, 0.3286, 0.6935], ["O", 0.648, 0.4832, 0.705], ["O", 0.4316, 0.1006, 0.9024], ["Ti", 0.902, 0.7689, 0.7443], ["O", 0.9186, 0.506, 0.8177]]}, "structure_after_r2scan": {"lattice_angstrom": [[9.228, 5.328, 0.0], [-9.228, 5.328, 0.0], [0.0, 0.0, 43.983]], "sites_fractional": [["Si", 0.0008, 0.4951, 0.6247], ["Si", 0.1667, 0.8334, 0.6229], ["Si", 0.0071, 0.0017, 0.6233], ["Si", 0.1658, 0.331, 0.6232], ["Si", 0.3394, 0.6698, 0.624], ["Si", 0.336, 0.1733, 0.6224], ["Si", 0.506, 0.5046, 0.6218], ["Si", 0.6689, 0.8339, 0.6234], ["Si", 0.4998, 0.9987, 0.6228], ["Si", 0.6677, 0.3367, 0.6233], ["Si", 0.8366, 0.6693, 0.6228], ["Si", 0.8347, 0.1656, 0.6221], ["C", 0.1686, 0.6653, 0.6108], ["C", 0.3341, 0.0025, 0.6095], ["C", 0.1684, 0.1686, 0.6081], ["C", 0.3341, 0.4998, 0.61], ["C", 0.5024, 0.8347, 0.6082], ["C", 0.5032, 0.3364, 0.6081], ["C", 0.6708, 0.6699, 0.6075], ["C", 0.8369, 0.9999, 0.6098], ["C", 0.6675, 0.1679, 0.6099], ["C", 0.8373, 0.5006, 0.6095], ["C", 0.0021, 0.8342, 0.6084], ["C", 0.0011, 0.3322, 0.6085], ["Si", 0.1668, 0.666, 0.5666], ["Si", 0.3332, 0.0004, 0.5661], ["Si", 0.1667, 0.167, 0.5656], ["Si", 0.3332, 0.4998, 0.5663], ["Si", 0.5003, 0.8332, 0.5658], ["Si", 0.5006, 0.334, 0.5656], ["Si", 0.6675, 0.6675, 0.5655], ["Si", 0.8339, 0.9994, 0.5662], ["Si", 0.6667, 0.167, 0.5662], ["Si", 0.8343, 0.5, 0.5663], ["Si", 1.0, 0.8334, 0.5658], ["Si", 0.0002, 0.3332, 0.5658], ["C", 0.1667, 0.5, 0.5516], ["C", 0.3333, 0.8333, 0.5516], ["C", 0.1667, 1.0, 0.5516], ["C", 0.3333, 0.3333, 0.5516], ["C", 0.5, 0.6667, 0.5516], ["C", 0.5, 0.1667, 0.5516], ["C", 0.6667, 0.5, 0.5516], ["C", 0.8333, 0.8333, 0.5516], ["C", 0.6667, 1.0, 0.5516], ["C", 0.8333, 0.3333, 0.5516], ["C", 0.0, 0.6667, 0.5516], ["C", 0.0, 0.1667, 0.5516], ["Si", 0.1667, 0.5, 0.5086], ["Si", 0.3333, 0.8333, 0.5086], ["Si", 0.1667, 1.0, 0.5086], ["Si", 0.3333, 0.3333, 0.5086], ["Si", 0.5, 0.6667, 0.5086], ["Si", 0.5, 0.1667, 0.5086], ["Si", 0.6667, 0.5, 0.5086], ["Si", 0.8333, 0.8333, 0.5086], ["Si", 0.6667, 1.0, 0.5086], ["Si", 0.8333, 0.3333, 0.5086], ["Si", 0.0, 0.6667, 0.5086], ["Si", 0.0, 0.1667, 0.5086], ["C", 0.1667, 0.6667, 0.4942], ["C", 0.3333, 0.0, 0.4942], ["C", 0.1667, 0.1667, 0.4942], ["C", 0.3333, 0.5, 0.4942], ["C", 0.5, 0.8333, 0.4942], ["C", 0.5, 0.3333, 0.4942], ["C", 0.6667, 0.6667, 0.4942], ["C", 0.8333, 0.0, 0.4942], ["C", 0.6667, 0.1667, 0.4942], ["C", 0.8333, 0.5, 0.4942], ["C", 0.0, 0.8333, 0.4942], ["C", 0.0, 0.3333, 0.4942], ["Si", 0.1667, 0.6667, 0.4513], ["Si", 0.3333, 0.0, 0.4513], ["Si", 0.1667, 0.1667, 0.4513], ["Si", 0.3333, 0.5, 0.4513], ["Si", 0.5, 0.8333, 0.4513], ["Si", 0.5, 0.3333, 0.4513], ["Si", 0.6667, 0.6667, 0.4513], ["Si", 0.8333, 0.0, 0.4513], ["Si", 0.6667, 0.1667, 0.4513], ["Si", 0.8333, 0.5, 0.4513], ["Si", 0.0, 0.8333, 0.4513], ["Si", 0.0, 0.3333, 0.4513], ["C", 1.0, 0.5, 0.4371], ["C", 0.1667, 0.8333, 0.4371], ["C", 0.0, 0.0, 0.4371], ["C", 0.1667, 0.3333, 0.4371], ["C", 0.3333, 0.6667, 0.4371], ["C", 0.3333, 0.1667, 0.4371], ["C", 0.5, 0.5, 0.4371], ["C", 0.6667, 0.8333, 0.4371], ["C", 0.5, 1.0, 0.4371], ["C", 0.6667, 0.3333, 0.4371], ["C", 0.8333, 0.6667, 0.4371], ["C", 0.8333, 0.1667, 0.4371], ["Si", 1.0, 0.5, 0.3941], ["Si", 0.1667, 0.8333, 0.3941], ["Si", 0.0, 0.0, 0.3941], ["Si", 0.1667, 0.3333, 0.3941], ["Si", 0.3333, 0.6667, 0.3941], ["Si", 0.3333, 0.1667, 0.3941], ["Si", 0.5, 0.5, 0.3941], ["Si", 0.6667, 0.8333, 0.3941], ["Si", 0.5, 1.0, 0.3941], ["Si", 0.6667, 0.3333, 0.3941], ["Si", 0.8333, 0.6667, 0.3941], ["Si", 0.8333, 0.1667, 0.3941], ["C", 0.1667, 0.6667, 0.3797], ["C", 0.3333, 0.0, 0.3797], ["C", 0.1667, 0.1667, 0.3797], ["C", 0.3333, 0.5, 0.3797], ["C", 0.5, 0.8333, 0.3797], ["C", 0.5, 0.3333, 0.3797], ["C", 0.6667, 0.6667, 0.3797], ["C", 0.8333, 0.0, 0.3797], ["C", 0.6667, 0.1667, 0.3797], ["C", 0.8333, 0.5, 0.3797], ["C", 0.0, 0.8333, 0.3797], ["C", 0.0, 0.3333, 0.3797], ["H", 0.1667, 0.6667, 0.3554], ["H", 0.3333, 0.0, 0.3554], ["H", 0.1667, 0.1667, 0.3554], ["H", 0.3333, 0.5, 0.3554], ["H", 0.5, 0.8333, 0.3554], ["H", 0.5, 0.3333, 0.3554], ["H", 0.6667, 0.6667, 0.3554], ["H", 0.8333, 0.0, 0.3554], ["H", 0.6667, 0.1667, 0.3554], ["H", 0.8333, 0.5, 0.3554], ["H", 0.0, 0.8333, 0.3554], ["H", 0.0, 0.3333, 0.3554], ["Si", 0.9996, 0.4975, 0.0002], ["Si", 0.1587, 0.8292, 0.0008], ["Si", 0.9958, 0.0031, 0.9983], ["Si", 0.1658, 0.3328, 0.9994], ["Si", 0.3288, 0.6597, 0.0015], ["Si", 0.331, 0.1631, 0.9997], ["Si", 0.5027, 0.4992, 0.9989], ["Si", 0.6662, 0.8377, 0.9992], ["Si", 0.4906, 0.9939, 0.0], ["Si", 0.6655, 0.3328, 0.0004], ["Si", 0.8311, 0.6655, 0.001], ["Si", 0.829, 0.1678, 0.0006], ["C", 0.1645, 0.6646, 0.0146], ["C", 0.3279, 0.9959, 0.0144], ["C", 0.1652, 0.1655, 0.013], ["C", 0.3345, 0.4975, 0.0142], ["C", 0.4956, 0.8302, 0.0136], ["C", 0.4979, 0.3304, 0.0139], ["C", 0.666, 0.6694, 0.0138], ["C", 0.8318, 0.0025, 0.0144], ["C", 0.6596, 0.1625, 0.0137], ["C", 0.8331, 0.4988, 0.0147], ["C", 0.9957, 0.8352, 0.014], ["C", 0.9975, 0.3315, 0.0145], ["Si", 0.1661, 0.666, 0.0574], ["Si", 0.3325, 0.9993, 0.0573], ["Si", 0.1662, 0.1663, 0.0566], ["Si", 0.334, 0.4994, 0.0571], ["Si", 0.4993, 0.8326, 0.0571], ["Si", 0.4994, 0.3327, 0.0569], ["Si", 0.6666, 0.6675, 0.0568], ["Si", 0.8335, 0.0004, 0.0571], ["Si", 0.6649, 0.1656, 0.0571], ["Si", 0.8336, 0.4996, 0.0574], ["Si", 0.9989, 0.8342, 0.0571], ["Si", 0.9995, 0.3328, 0.0572], ["C", 0.1667, 0.5, 0.0714], ["C", 0.3333, 0.8333, 0.0714], ["C", 0.1667, 1.0, 0.0714], ["C", 0.3333, 0.3333, 0.0714], ["C", 0.5, 0.6667, 0.0714], ["C", 0.5, 0.1667, 0.0714], ["C", 0.6667, 0.5, 0.0714], ["C", 0.8333, 0.8333, 0.0714], ["C", 0.6667, 1.0, 0.0714], ["C", 0.8333, 0.3333, 0.0714], ["C", 0.0, 0.6667, 0.0714], ["C", 0.0, 0.1667, 0.0714], ["Si", 0.1667, 0.5, 0.1145], ["Si", 0.3333, 0.8333, 0.1145], ["Si", 0.1667, 1.0, 0.1145], ["Si", 0.3333, 0.3333, 0.1145], ["Si", 0.5, 0.6667, 0.1145], ["Si", 0.5, 0.1667, 0.1145], ["Si", 0.6667, 0.5, 0.1145], ["Si", 0.8333, 0.8333, 0.1145], ["Si", 0.6667, 1.0, 0.1145], ["Si", 0.8333, 0.3333, 0.1145], ["Si", 0.0, 0.6667, 0.1145], ["Si", 0.0, 0.1667, 0.1145], ["C", 0.1667, 0.6667, 0.1288], ["C", 0.3333, 0.0, 0.1288], ["C", 0.1667, 0.1667, 0.1288], ["C", 0.3333, 0.5, 0.1288], ["C", 0.5, 0.8333, 0.1288], ["C", 0.5, 0.3333, 0.1288], ["C", 0.6667, 0.6667, 0.1288], ["C", 0.8333, 0.0, 0.1288], ["C", 0.6667, 0.1667, 0.1288], ["C", 0.8333, 0.5, 0.1288], ["C", 0.0, 0.8333, 0.1288], ["C", 0.0, 0.3333, 0.1288], ["Si", 0.1667, 0.6667, 0.1718], ["Si", 0.3333, 0.0, 0.1718], ["Si", 0.1667, 0.1667, 0.1718], ["Si", 0.3333, 0.5, 0.1718], ["Si", 0.5, 0.8333, 0.1718], ["Si", 0.5, 0.3333, 0.1718], ["Si", 0.6667, 0.6667, 0.1718], ["Si", 0.8333, 0.0, 0.1718], ["Si", 0.6667, 0.1667, 0.1718], ["Si", 0.8333, 0.5, 0.1718], ["Si", 0.0, 0.8333, 0.1718], ["Si", 0.0, 0.3333, 0.1718], ["C", 1.0, 0.5, 0.1859], ["C", 0.1667, 0.8333, 0.1859], ["C", 0.0, 0.0, 0.1859], ["C", 0.1667, 0.3333, 0.1859], ["C", 0.3333, 0.6667, 0.1859], ["C", 0.3333, 0.1667, 0.1859], ["C", 0.5, 0.5, 0.1859], ["C", 0.6667, 0.8333, 0.1859], ["C", 0.5, 1.0, 0.1859], ["C", 0.6667, 0.3333, 0.1859], ["C", 0.8333, 0.6667, 0.1859], ["C", 0.8333, 0.1667, 0.1859], ["Si", 1.0, 0.5, 0.229], ["Si", 0.1667, 0.8333, 0.229], ["Si", 0.0, 0.0, 0.229], ["Si", 0.1667, 0.3333, 0.229], ["Si", 0.3333, 0.6667, 0.229], ["Si", 0.3333, 0.1667, 0.229], ["Si", 0.5, 0.5, 0.229], ["Si", 0.6667, 0.8333, 0.229], ["Si", 0.5, 1.0, 0.229], ["Si", 0.6667, 0.3333, 0.229], ["Si", 0.8333, 0.6667, 0.229], ["Si", 0.8333, 0.1667, 0.229], ["C", 0.1667, 0.6667, 0.2433], ["C", 0.3333, 0.0, 0.2433], ["C", 0.1667, 0.1667, 0.2433], ["C", 0.3333, 0.5, 0.2433], ["C", 0.5, 0.8333, 0.2433], ["C", 0.5, 0.3333, 0.2433], ["C", 0.6667, 0.6667, 0.2433], ["C", 0.8333, 0.0, 0.2433], ["C", 0.6667, 0.1667, 0.2433], ["C", 0.8333, 0.5, 0.2433], ["C", 0.0, 0.8333, 0.2433], ["C", 0.0, 0.3333, 0.2433], ["H", 0.1667, 0.6667, 0.2677], ["H", 0.3333, 0.0, 0.2677], ["H", 0.1667, 0.1667, 0.2677], ["H", 0.3333, 0.5, 0.2677], ["H", 0.5, 0.8333, 0.2677], ["H", 0.5, 0.3333, 0.2677], ["H", 0.6667, 0.6667, 0.2677], ["H", 0.8333, 0.0, 0.2677], ["H", 0.6667, 0.1667, 0.2677], ["H", 0.8333, 0.5, 0.2677], ["H", 0.0, 0.8333, 0.2677], ["H", 0.0, 0.3333, 0.2677], ["O", 0.678, 0.5107, 0.9146], ["Be", 0.9869, 0.7038, 0.9484], ["Ti", 0.2236, 0.2144, 0.6891], ["Ti", 0.5247, 0.5091, 0.7305], ["Be", 0.5034, 0.0615, 0.8754], ["O", 0.4074, 0.7468, 0.792], ["O", 0.1722, 0.4915, 0.8149], ["O", 0.6368, 0.9821, 0.71], ["O", 0.3134, 0.7383, 0.8417], ["O", 0.9988, 0.4618, 0.6621], ["O", 0.9902, 0.3577, 0.861], ["O", 0.69, 0.243, 0.769], ["O", 0.383, 0.4299, 0.8151], ["Be", 0.2492, 0.661, 0.8081], ["Be", 0.3663, 0.0457, 0.7215], ["O", 0.0125, 0.0432, 0.8713], ["Be", 0.4937, 0.6743, 0.7822], ["O", 0.8365, 0.3589, 0.9155], ["Ti", 0.4158, 0.8041, 0.9378], ["Ti", 0.0588, 0.8772, 0.6874], ["O", 0.7535, 0.7684, 0.8844], ["Be", 0.9827, 0.6301, 0.7972], ["O", 0.8266, 0.2707, 0.7155], ["O", 0.317, 0.643, 0.9628], ["O", 0.531, 0.531, 0.6589], ["O", 0.0104, 0.735, 0.7179], ["O", 0.6583, 0.0167, 0.8012], ["Be", 0.8206, 0.0151, 0.9512], ["O", 0.6599, 0.4895, 0.8181], ["O", 0.8054, 0.978, 0.7543], ["Be", 0.8286, 0.2792, 0.7514], ["Be", 0.1696, 0.4779, 0.9486], ["Be", 0.6666, 0.1395, 0.7115], ["O", 0.2565, 0.4169, 0.8673], ["O", 0.652, 0.8208, 0.6604], ["Ti", 0.0046, 0.9722, 0.8338], ["O", 0.4914, 0.9883, 0.6598], ["O", 0.701, 0.6976, 0.7426], ["O", 0.89, 0.8807, 0.708], ["Be", 0.67, 0.506, 0.9497], ["Be", 0.6842, 0.5344, 0.6713], ["O", 0.9745, 0.0153, 0.961], ["Be", 0.1131, 0.7813, 0.9006], ["O", 0.1373, 0.8171, 0.9639], ["O", 0.2051, 0.236, 0.7727], ["O", 0.685, 0.3438, 0.963], ["Be", 0.777, 0.283, 0.947], ["Ti", 0.969, 0.3026, 0.6844], ["Be", 0.7705, 0.4354, 0.8326], ["O", 0.1301, 0.4807, 0.9143], ["O", 0.842, 0.167, 0.66], ["O", 0.55, 0.5404, 0.8649], ["O", 0.1685, 0.3493, 0.9633], ["Ti", 0.2328, 0.8566, 0.8362], ["O", 0.7818, 0.4469, 0.8689], ["O", 0.4584, 0.9701, 0.9613], ["O", 0.1552, 0.8299, 0.66], ["Ti", 0.2212, 0.0721, 0.7769], ["Ti", 0.507, 0.8754, 0.8246], ["O", 0.3585, 0.3553, 0.712], ["O", 0.8513, 0.0315, 0.9154], ["Be", 0.6607, 0.6076, 0.8922], ["O", 0.0342, 0.0069, 0.6602], ["O", 0.5698, 0.4023, 0.7602], ["O", 0.4117, 0.2713, 0.8559], ["O", 0.6272, 0.8425, 0.8494], ["Ti", 0.0512, 0.0585, 0.9131], ["O", 0.1189, 0.9313, 0.9157], ["Be", 0.8105, 0.4971, 0.9029], ["Ti", 0.9994, 0.1467, 0.7545], ["Ti", 0.6867, 0.7003, 0.8372], ["Be", 0.5551, 0.244, 0.7528], ["O", 0.5475, 0.1888, 0.7144], ["O", 0.352, 0.8937, 0.714], ["O", 0.6627, 0.358, 0.6601], ["O", 0.5225, 0.696, 0.7072], ["O", 0.4414, 0.0002, 0.8425], ["O", 0.1473, 0.314, 0.6614], ["Be", 0.5177, 0.6664, 0.6713], ["Ti", 0.7958, 0.2801, 0.8712], ["O", 0.2802, 0.8145, 0.9162], ["Ti", 0.6991, 0.9081, 0.8903], ["O", 0.6489, 0.7562, 0.7988], ["O", 0.2135, 0.0428, 0.7076], ["O", 0.3292, 0.1412, 0.9625], ["O", 0.3688, 0.6789, 0.6613], ["Be", 0.0234, 0.4431, 0.8289], ["O", 0.2248, 0.222, 0.9101], ["O", 0.0489, 0.2056, 0.7142], ["O", 0.5303, 0.7975, 0.9085], ["O", 0.4164, 0.5365, 0.7622], ["O", 0.6728, 0.8723, 0.9628], ["O", 0.8305, 0.6665, 0.6598], ["O", 0.8619, 0.6211, 0.7746], ["O", 0.1487, 0.7396, 0.8006], ["Be", 0.5008, 0.415, 0.8341], ["O", 0.3372, 0.2028, 0.659], ["O", 0.0162, 0.4974, 0.9627], ["O", 0.1898, 0.0133, 0.8176], ["O", 0.7176, 0.2587, 0.8316], ["O", 0.8768, 0.777, 0.8318], ["O", 0.8349, 0.65, 0.9635], ["O", 0.3844, 0.1019, 0.7582], ["Be", 0.3316, 0.3988, 0.7818], ["O", 0.8146, 0.1681, 0.9626], ["Ti", 0.4553, 0.8553, 0.6898], ["Be", 0.7596, 0.9498, 0.7903], ["Be", 0.6963, 0.5039, 0.7827], ["Ti", 0.3118, 0.0094, 0.9338], ["O", 0.9178, 0.0306, 0.8078], ["Be", 0.6902, 0.176, 0.8009], ["Ti", 0.7163, 0.8562, 0.7179], ["O", 0.5319, 0.5002, 0.963], ["O", 0.1139, 0.8086, 0.8659], ["Ti", 0.3735, 0.3519, 0.8849], ["O", 0.9807, 0.6355, 0.9158], ["O", 0.6617, 0.083, 0.8812], ["O", 0.0465, 0.9492, 0.7612], ["Be", 0.1264, 0.4189, 0.8833], ["Be", 0.269, 0.4483, 0.8325], ["O", 0.9537, 0.272, 0.7673], ["Be", 0.9982, 0.4956, 0.9256], ["Be", 0.6077, 0.3254, 0.6932], ["O", 0.6499, 0.4792, 0.7048], ["O", 0.4314, 0.0937, 0.9029], ["Ti", 0.9063, 0.7653, 0.7447], ["O", 0.9264, 0.5005, 0.8178]]}, "definitions": "The barrier for holes is the channel's valence edge less the insulator's, and that for electrons is the insulator's conduction edge less the channel's. By our own rule, the glass's valence edge passes over one filled level for every 20 anions, which in oxides usually puts it 0.2 to 0.7 eV under the highest, and with nitrogen can put it further. Its conduction edge passes over up to as many empty levels that are spread over fewer than ten atoms.", "run_times": ["r²SCAN and HSE06 on the channel's crystal (8 atoms): 8 s on 16 vCPUs (Intel Xeon).", "melt, quench and vibrations of the glass with PET-MAD, 6 runs (120 atoms): 2,439 to 3,404 s each on 4 vCPUs (AMD EPYC).", "r²SCAN relaxation of the glass in the DFT code, 6 runs (120 atoms): 126 to 853 s each on 16 vCPUs (AMD EPYC, Intel Xeon).", "levels of the glass in the DFT code, once with HSE06 and twice with dielectric-dependent PBE0, 6 runs (120 atoms): 189 to 798 s each on 16 vCPUs (AMD EPYC, Intel Xeon).", "melt and quench of the insulator on the channel with PET-MAD, 10 runs (295 atoms): 785 to 1,847 s each on 16 vCPUs (AMD EPYC, Intel Xeon).", "r²SCAN relaxation of the stack in the DFT code, 10 runs (391 atoms): 169 to 336 s each on 16 vCPUs (AMD EPYC, Intel Xeon)."]}